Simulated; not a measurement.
{"formula": "Al2Si2O5(OH)4", "space_group": "Cc", "property": "Bader charges", "method": {"name": "r²SCAN+rVV10, with Bader's analysis of the density", "program": "our DFT code", "known_error": "In our tests on over 100 crystals, our DFT code's and VASP's mean charges of an element differed by 0.01 e in the median, and by about 0.3 e at most, in perchlorates, where our DFT code's match a calculation with all the electrons."}, "notes": ["Sites are numbered by element in the order of the structure's list, and are given only where an element's atoms differ by 0.05 e or more.", "A Bader charge is not an oxidation state: in a salt it's usually smaller, and in an alloy it also counts how the atoms share the space.", "Our own script averages the atoms' charges, and gives any maximum of the density on a bond between two like atoms of a non-metal or metalloid to those atoms.", "The remaining notes are on the crystal's structure and ground state.", "The gap in r²SCAN+rVV10 is typically 20 to 30% too narrow, by our tests."], "values": {"mean_charges_e": {"Al": 2.6, "H": 0.6, "Si": 3.35, "O": -1.59}, "charges_of_unlike_sites_e": {"O1": -1.69, "O2": -1.68, "O3": -1.48, "O4": -1.47, "O5": -1.48, "O6": -1.45, "O7": -1.7, "O8": -1.68, "O9": -1.69}, "mean_basin_volumes_Å3": {"Al": 3.2, "H": 2.4, "Si": 2.7, "O": 15.3}}, "structure": {"cell": {"a": 5.136, "b": 8.862, "c": 14.121, "beta": 89.97}, "sites": [["Al", "4a", 0, -0.013, 0], ["Al", "4a", 0.0061, 0.3492, 0.5008], ["H", "4a", 0.1057, 0.4139, 0.0908], ["H", "4a", 0.1744, 0.1349, 0.1335], ["H", "4a", 0.1709, 0.1802, 0.632], ["H", "4a", 0.4066, 0.2756, 0.4193], ["Si", "4a", 0.345, 0.0011, 0.8073], ["Si", "4a", 0.3574, 0.3299, 0.8071], ["O", "4a", 0.073, 0.3872, 0.7756], ["O", "4a", 0.0798, 0.0646, 0.2597], ["O", "4a", 0.1267, 0.1803, 0.5658], ["O", "4a", 0.1893, 0.4958, 0.5683], ["O", "4a", 0.1901, 0.1328, 0.0655], ["O", "4a", 0.3139, 0.3699, 0.4247], ["O", "4a", 0.3145, 0.0133, 0.9203], ["O", "4a", 0.3918, 0.1645, 0.7582], ["O", "4a", 0.3899, 0.321, 0.9203]], "relaxed_in": "r²SCAN+rVV10", "starting_structure": "a calculated one from the Materials Project"}, "ground_state": {"method": "r²SCAN+rVV10", "program": "our DFT code", "energy_above_hull_meV_per_atom": 9, "magnetic_order": "none"}, "run_times": {"this_property": ["Our DFT code, r²SCAN+rVV10 single point with Bader charges (34 atoms, 120 k-points): 26 s on 16 vCPUs (AMD EPYC)."]}}